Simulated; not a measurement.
{"formula": "MgMoO4", "space_group": "C2/m", "property": "electronic permittivity and Born charges", "method": {"name": "HSE06 perturbation theory, with the ions held, on the structure from r²SCAN", "program": "dft", "known_error": "In our tests of HSE06 on 19 crystals without moments, the electronic permittivity was typically 2% from the measured one, and at worst 35% too low."}, "notes": ["The indices and the reflectance, at normal incidence, hold well below the gap and above the vibrations, and the polarisability is by Clausius and Mossotti's relation. A single permittivity is a mean over directions, and the single index and the reflectance follow from the mean electronic permittivity. The principal indices are listed lowest first, and the birefringence is their spread.", "Tensors have x along a and y in the plane of a and b, and a Born tensor is that of the atom at its site's listed position, with a row for each direction of the field. An element's sites are numbered in the structure's order.", "The structure's stability wasn't tested in HSE06.", "The remaining notes are on the crystal's structure and ground state.", "In a wide-gap oxide of Ti, V, Nb, Ta, Mo or W, the gap in r²SCAN is typically 0 to 15% below the measured edge of absorption, by our tests."], "values": {"electronic_permittivity": 3.08, "refractive_index": 1.75, "principal_refractive_indices": [1.741, 1.757, 1.766], "birefringence": 0.024, "reflectance_below_the_gap": 0.075, "electronic_polarisability_Å3_per_formula_unit": 7.85, "electronic_permittivity_tensor": [[3.1, 0, -0.01], [0, 3.03, 0], [-0.01, 0, 3.11]], "born_charges_e": [{"site": "Mg1", "mean": 2.73, "tensor": [[2.73, 0, -0.24], [0, 2.71, 0], [-0.07, 0, 2.74]]}, {"site": "Mg2", "mean": 2.72, "tensor": [[2.92, 0, -0.14], [0, 2.66, 0], [-0.26, 0, 2.58]]}, {"site": "Mo1", "mean": 3.96, "tensor": [[4.17, 0, -0.14], [0, 3.77, 0], [0.22, 0, 3.95]]}, {"site": "Mo2", "mean": 3.96, "tensor": [[3.71, 0, 0.23], [0, 3.88, 0], [0.01, 0, 4.3]]}, {"site": "O1", "mean": -2.07, "tensor": [[-2.8, 0, 0.89], [0, -1.41, 0], [0.99, 0, -2.0]]}, {"site": "O2", "mean": -1.67, "tensor": [[-0.97, 0, -0.39], [0, -0.96, 0], [-0.33, 0, -3.07]]}, {"site": "O3", "mean": -1.86, "tensor": [[-1.67, 0.61, 0.77], [0.55, -1.61, -0.64], [0.53, -0.6, -2.29]]}, {"site": "O4", "mean": -1.49, "tensor": [[-1.35, -0.97, -0.29], [-0.78, -2.19, -0.49], [-0.28, -0.48, -0.92]]}, {"site": "O5", "mean": -1.47, "tensor": [[-1.86, -0.85, -0.59], [-0.9, -1.52, -0.48], [-0.53, -0.36, -1.04]]}]}, "measured": ["Measured: refractive index 1.82 (powder, at 589 nm, least principal value, grain immersion in white light).", "Measured: refractive index 1.83 (powder, at 589 nm, middle principal value, grain immersion in white light)."], "structure": {"cell": {"a": 10.289, "b": 9.277, "c": 7.041, "beta": 107.12}, "sites": [["Mg", "4g", 0, 0.1792, 0], ["Mg", "4i", 0.2009, 0, 0.3578], ["Mo", "4h", 0, 0.2497, 0.5], ["Mo", "4i", 0.2698, 0, 0.905], ["O", "4i", 0.1407, 0, 0.0392], ["O", "4i", 0.1996, 0, 0.6453], ["O", "8j", 0.0417, 0.1527, 0.3037], ["O", "8j", 0.1343, 0.3441, 0.0282], ["O", "8j", 0.1419, 0.3555, 0.6084]], "relaxed_in": "r²SCAN", "starting_structure": "a measured one from the Crystallography Open Database"}, "ground_state": {"method": "r²SCAN", "program": "dft", "energy_above_hull_meV_per_atom": 0, "magnetic_order": "none"}, "notes_on_the_results": {"notes": ["The field's k-mesh was a little too coarse. So the response is corrected by two thirds of the change that r²SCAN shows from that mesh to a converged one, since HSE06's electronic permittivity changed by about that share in our tests. Uncorrected, its mean is 3.07."]}, "run_times": {"this_property": ["HSE06 single point (24 atoms, 9 k-points): 34 s on 16 vCPUs (Intel Xeon).", "HSE06 DFPT permittivity and Born charges with their ground state (24 atoms, 9 k-points): 9.7 min on 16 vCPUs (AMD EPYC).", "r²SCAN DFPT permittivity and Born charges with their ground state, 2 runs (24 atoms): 51 s (9 k-points) and 3.1 min (36 k-points) on 16 vCPUs (Intel Xeon).", "Together these used 3.8 vCPU-hours."]}}